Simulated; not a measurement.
{"property": "adsorption energy", "adsorbate": "AcOH", "adsorbate_name": "acetic acid", "adsorbate_formula": "C2H4O2", "surface": "a free monolayer of MoS₂", "series": ["Adsorption of the carboxylic acids, RCOOH, on a free monolayer of MoS₂, changing the group R", "Adsorption of AcOH on layered materials, changing the material"], "definition": "The energy of the slab with one adsorbate, less those of the relaxed clean slab and the free adsorbate, so that a negative one means binding. It has no zero-point, thermal or spin–orbit term.", "method": "Plane-wave PAW DFT, with a dipole correction and Gaussian smearing of 0.01 eV, extrapolated to none. r²SCAN+rVV10 relaxed the slabs at a cutoff of 570 eV with a shifted 2×2 mesh. rev-vdW-DF2, RPBE-D3, HSE06-D3 and ωB97M-V are self-consistent single points on those structures, at 510 eV (570 for ωB97M-V). D3 is the dftd3 library's, with zero damping for RPBE and Becke–Johnson damping for HSE06. The free adsorbate is in a box, at Γ. The DFT code's cutoffs are the middle of a smooth edge, and its single points have its search for lower electronic states. The slab's runs have no spin, and that with the adsorbate was tested for a magnetic state.", "slab": "The sheet has the bulk crystal's lattice, and one atom is held so that it can't drift. Its cell has 32 S and 16 Mo, and one adsorbate on one side, which is 0.72 per nm².", "search": "The learned potential PET-MAD with D3 and another learned potential proposed poses from 240 starts and 72 further moves. DFT took a few steps in 10 trials, and went on to relax 4. The search was for the whole molecule, and didn't look for its reactions, whose products may lie much lower. Starts were put in contact, so a barrier may lie between the gas and a structure here.", "known_errors": "Against 9 measured energies of hydrocarbons, N₂ and CO on graphite or graphene, r²SCAN+rVV10 passed our check. It missed them by 0.01 eV on average (3% of their mean), and changes between like cases by 0.02 eV (7%). The other methods' errors in the energies were 6% in rev-vdW-DF2 and 6% in RPBE-D3. No other layered crystal was checked, so this case counts as unchecked. In 76 adsorptions of molecules on silicon and, less often, its oxide and nitride, mostly weak ones, the mean differences from our values corrected to CCSD(T) were 8% (0.05 eV) for r²SCAN+rVV10, 10% for rev-vdW-DF2, 12% for ωB97M-V, 15% for RPBE-D3 and 17% for HSE06-D3. In 70 random cases, two searches that were at least as thorough as this one differed by over 0.05 eV in five (by up to 1.2 eV, or about 50%), and in a sixth only one of them found a minimum with the molecule whole. So a lower structure is missed in a few per cent or more. In 25 cases, 1.3 to 2 times the area moved the energy by 0.02 eV on average (1%), and 0.19 at most. In 27 cases on nine crystalline faces, a slab half as thick again moved it by 0.01 eV on average (1%) and 0.08 at most, but on rutile TiO₂(110) the thickness moved it by up to 0.3 eV (12%).", "adsorption_energy_eV": {"r²SCAN+rVV10": -0.31, "rev-vdW-DF2": -0.29, "RPBE-D3": -0.29, "HSE06-D3": -0.38, "ωB97M-V": -0.35}, "agreement": "The 5 functionals agree on the sign. They span 0.09 eV, or 29% of r²SCAN+rVV10's value.", "in_r²SCAN+rVV10": {"geometry": {"about": "A bond here is a distance within 0.4 Å of the sum of two covalent radii, or 0.3 Å with H.", "binding": "No atom of it is within bonding distance of the surface, and it has no ordinary hydrogen bond.", "pair_that_comes_nearest_to_a_bond_ang": {"adsorbate C to surface S": 3.22}, "height_of_its_lowest_O_over_the_outermost_S_ang": 2.9, "its_most_changed_bonds_free_and_adsorbed_ang": {"C–H": [[1.085, 1.092], [1.091, 1.086], [1.09, 1.091]], "C–O": [[1.356, 1.353], [1.203, 1.206]], "O–H": [[0.968, 0.97]]}, "largest_move_in_the_slab_but_for_H_ang": {"S": 0.02}, "shortest_distance_to_its_periodic_images_ang": 9.18}, "parts_of_the_energy_eV": {"straining_the_slab": 0.0, "straining_the_adsorbate": 0.0, "joining_the_two_in_those_shapes": -0.31}, "rVV10's_term_within_the_whole_eV": -0.21, "bader_charges_e": {"net_on_the_adsorbate's_atoms": -0.01}, "dipole_of_the_free_adsorbate_debye": 1.77, "shift_of_the_vacuum_level_on_adsorption_eV": -0.11, "structure": {"about": "In Å, from the slab's nearest atom, with z along the outward normal.", "cell_ang": [[12.693, 0.0, 0.0], [-6.346, 10.992, 0.0], [0.0, 0.0, 24.0]], "adsorbate": ["C -1.83 -3.38 3.51", "C -1.40 -2.01 3.11", "O -2.13 -1.07 2.90", "O -0.06 -1.92 3.02", "H -2.91 -3.46 3.45", "H -1.51 -3.59 4.53", "H -1.36 -4.12 2.87", "H 0.14 -1.01 2.74"], "nearest_atoms_of_the_slab": ["S 0.00 0.00 0.00", "S -1.59 -2.75 -0.01", "S -3.18 0.00 0.00", "S 0.00 -5.49 0.00", "S 1.59 -2.75 0.00", "S -3.17 -5.49 0.00", "S -4.75 -2.74 0.00", "S 3.17 0.00 0.00", "Mo 0.00 -1.83 -1.56", "Mo -1.59 -4.58 -1.56"]}}, "orbital_levels_from_the_vacuum_eV": {"about": "A thin slab's edges differ from a thick crystal's, and may be those of either face. An empty level within 1.2 eV of the vacuum is left out.", "r²SCAN+rVV10": {"clean_slab_over_the_whole_zone": {"highest_filled": -6.16, "lowest_empty": -4.4}, "free_adsorbate": {"highest_filled": -6.82}, "clean_slab_on_the_mesh": {"highest_filled": -6.19, "lowest_empty": -4.34}, "with_the_adsorbate_on_the_mesh": {"highest_filled": -6.07, "lowest_empty": -4.23, "shares_of_those_on_the_adsorbate": [0.01, 0.0]}}, "HSE06": {"clean_slab_over_the_whole_zone": {"highest_filled": -6.38, "lowest_empty": -4.23}, "free_adsorbate": {"highest_filled": -7.8}, "clean_slab_on_the_mesh": {"highest_filled": -6.44, "lowest_empty": -4.16}, "with_the_adsorbate_on_the_mesh": {"highest_filled": -6.34, "lowest_empty": -4.06, "shares_of_those_on_the_adsorbate": [0.0, 0.0]}}}, "runs_below": "They are those on the slab with its adsorbate, and any that ran out of memory. The references' had like inputs, and are left out with their warnings. The first steps were stopped after six on purpose, which the DFT code can call a failure.", "run_times": ["relaxations with a learned potential, and not DFT, 2 runs (56 atoms): 1 to 31 s each on one shared H100.", "anneals by molecular dynamics, and relaxations with a learned potential, and not DFT (56 atoms): 32 s on one shared H100.", "search for poses with the learned potential PET-MAD-S 1.6.0 and D3 (56 atoms): 563 s on 16 vCPUs (AMD EPYC).", "r²SCAN+rVV10 first steps from several poses in the DFT code, 3 runs (56 atoms): 199 to 388 s each on 8 vCPUs (AMD EPYC).", "r²SCAN+rVV10 relaxation, 4 runs (56 atoms): 38 to 275 s each on 8 vCPUs (AMD EPYC).", "r²SCAN+rVV10 single point, 2 runs (56 atoms): 414 to 451 s each on 8 vCPUs (AMD EPYC).", "rev-vdW-DF2 and RPBE single points (56 atoms): 47 s on 8 vCPUs (AMD EPYC).", "HSE06 single point (56 atoms): 23 s on one H200.", "ωB97M-V single point (56 atoms): 42 s on one H100."]}